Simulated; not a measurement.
{"formula": "Ca2PtO4", "space_group": "Pbam", "property": "elastic stiffness", "method": {"name": "r²SCAN, from the stresses under strains of about 1% with the atoms relaxed, at 0 K", "program": "dft", "known_error": "In our tests of r²SCAN on semiconductors and insulators without moments, the bulk modulus was typically 6% from the measured one (167 crystals), and the shear modulus 4%, mostly too high (57)."}, "notes": ["The constants are the independent ones, in Voigt's notation, with x along a and y in the plane of a and b.", "The first three moduli are a polycrystal's, as Hill's means of Reuss's and Voigt's bounds, and they give the sound speeds and the Debye temperature. The hydrostatic bulk modulus is a single crystal's, in the limit of zero pressure. The minimum conductivity is Cahill's estimate of what vibrations alone would carry in the same solid fully disordered, at high temperature, and isn't the crystal's.", "An elastically stable crystal can still have unstable vibrations.", "The values leave out spin–orbit coupling.", "The remaining notes are on the crystal's structure and ground state.", "In our tests on compounds of Rh, Ir, Pd, Pt or Au with oxygen or a halogen, the gap in r²SCAN was typically 30 to 50% narrower than HSE06's, which may itself be too wide."], "values": {"bulk_modulus_GPa": 132, "shear_modulus_GPa": 63.3, "young_modulus_GPa": 164, "poisson_ratio": 0.29, "elastically_stable": true, "elastic_constants_GPa": {"C11": 205, "C12": 105, "C13": 59.2, "C22": 184, "C23": 87.9, "C33": 308, "C44": 57.0, "C55": 64.3, "C66": 60.8}, "density_g_per_cm3": 6.42, "hydrostatic_bulk_modulus_GPa": 131, "bulk_modulus_bounds_GPa": [131, 133], "shear_modulus_bounds_GPa": [60.5, 66.1], "universal_anisotropy_index": 0.48, "bulk_over_shear_modulus": 2.09, "young_moduli_along_x_y_z_GPa": [145, 119, 265], "linear_compressibilities_along_x_y_z_per_TPa": [2.83, 2.93, 1.87], "longitudinal_sound_speed_km_per_s": 5.81, "transverse_sound_speed_km_per_s": 3.14, "mean_sound_speed_km_per_s": 3.51, "debye_temperature_K": 449, "minimum_lattice_thermal_conductivity_W_per_m_K": 1.2}, "structure": {"cell": {"a": 5.736, "b": 9.49, "c": 3.226}, "sites": [["Ca", "4g", 0.0781, 0.3154, 0], ["Pt", "2b", 0, 0, 0.5], ["O", "4g", 0.2127, 0.048, 0], ["O", "4h", 0.137, 0.8026, 0.5]], "relaxed_in": "r²SCAN", "starting_structure": "a calculated one from the Open Quantum Materials Database"}, "ground_state": {"method": "r²SCAN", "program": "dft", "energy_above_hull_meV_per_atom": 0, "magnetic_order": "none"}, "run_times": {"this_property": ["r²SCAN relaxation in a fixed cell for the elastic constants, 7 runs (14 atoms, 135 k-points): from 6 s (1 step) to 17 s (4 steps) on 16 vCPUs (AMD EPYC), summing to 91 s."]}}